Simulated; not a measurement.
{"formula": "La2IrPt3Ga4", "space_group": "P-4m2", "property": "plasma frequency and Fermi velocity", "method": {"name": "r²SCAN", "program": "The DFT code and BoltzTraP2 26.3.1", "known_error": "In our tests on 28 metals, its plasma frequencies missed the measured ones by 13% in the median and were mostly too high, most of all in the magnets Fe and FeSn, at 1.7 and 2.6 times the measured."}, "notes": ["BoltzTraP2 interpolated the bands from 680 irreducible k-points. The sums over the Fermi surface are at 300 K, without spin–orbit coupling. The plasma frequency is Drude's, unscreened. All electrons are taken to have one mean free path λ, which isn't calculated. Correlations that make electrons heavier are left out."], "structure": {"cell": {"a": 4.294, "c": 10.446}, "sites": [["La", "2g", 0, 0.5, 0.2491], ["Ir", "1a", 0, 0, 0], ["Pt", "1b", 0.5, 0.5, 0], ["Pt", "2g", 0, 0.5, 0.6327], ["Ga", "1c", 0.5, 0.5, 0.5], ["Ga", "1d", 0, 0, 0.5], ["Ga", "2g", 0, 0.5, 0.8734]], "relaxed_in": "r²SCAN", "starting_structure": "a calculated one from the Alexandria database"}, "values": {"plasma_frequency_eV": 4.04, "rms_fermi_velocity_1e5_m_per_s": 4.28, "resistivity_times_mean_free_path_1e-16_ohm_m2": 14.2, "lowest_plasma_frequency_eV": 2.86, "highest_plasma_frequency_eV": 4.52, "resistivity_times_mean_free_path_along_best_axis_1e-16_ohm_m2": 11.5, "resistivity_times_mean_free_path_along_worst_axis_1e-16_ohm_m2": 26.7}, "ground_state": {"method": "r²SCAN", "program": "dft", "energy_above_hull_meV_per_atom": 0, "magnetic_order": "none"}, "notes_on_the_results": {"notes": ["The plasma frequency is 4.52 eV in the ab plane and 2.86 along c, with a root mean square of 4.04. On their own k-mesh, these sums have 0.66 states per eV and atom at the Fermi level.", "The resistivity times λ is 11.5 × 10⁻¹⁶ Ω m² in the ab plane and 26.7 along c, with a harmonic mean of 14.2."]}, "run_times": {"this_property": ["r²SCAN single point with band energies (10 atoms, 256 k-points, bands at 50 k-points): 16 s on 4 vCPUs (AMD EPYC).", "r²SCAN single point with band energies, 6 runs (10 atoms, 256 k-points): from 14 s (bands at 115 k-points) to 37 s (bands at 680 k-points) on 16 vCPUs (AMD EPYC), summing to 2.6 min.", "BoltzTraP2, band interpolation and Boltzmann transport, 4 runs (10 atoms, 10 bands): from 4 s (50 irreducible k-points) to 7 s (680 irreducible k-points) on 4 vCPUs (AMD EPYC), summing to 20 s.", "Together these used 44 vCPU-minutes."]}}